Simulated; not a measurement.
{"formula": "MnNiSb", "space_group": "F-43m", "property": "relaxed structure and ground state", "method": {"name": "PBEsol", "program": "dft", "in_general": "The crystal is relaxed with density functional theory in a plane-wave PAW code, using PBEsol, a GGA functional, with spin. DFT starts from a learned potential's guess (PET-MAD or PET-OMat) where that lies near the starting structure, and from the starting structure too where the guess goes far. A few collinear magnetic orders are tried wherever a moment survives, and the relaxation keeps the starting symmetry unless such an order lowers it. All this is at 0 K, for perfectly ordered crystals, without zero-point energy, spin–orbit coupling, a Hubbard U or long-range dispersion forces."}, "values": {"volume_Å3_per_atom": 16.41, "density_g_per_cm3": 7.94, "formation_energy_eV_per_atom": -0.136, "band_gap_eV": 0.0, "magnetic_order": "ferromagnetic", "net_spin_moment_μB_per_formula_unit": 4.0, "largest_atomic_spin_moment_μB": 3.53}, "structure": {"cell": {"a": 5.817}, "sites": [["Mn", "4a", 0, 0, 0], ["Ni", "4c", 0.25, 0.25, 0.25], ["Sb", "4b", 0.5, 0.5, 0.5]], "relaxed_in": "PBEsol", "starting_structure": "a measured one from the Crystallography Open Database", "before_relaxation": {"space_group": "F-43m", "cell": {"a": 5.927}, "sites": [["Mn", "4a", 0, 0, 0], ["Ni", "4c", 0.25, 0.25, 0.25], ["Sb", "4b", 0.5, 0.5, 0.5]]}}, "measured": ["Measured at an unlisted temperature: a = 5.927 Å (Otto et al., Journal of Physics: Condensed Matter 1, 2341, 1989; COD 1538915). The relaxed volume is 5.5% smaller."], "notes_on_the_results": {"notes": ["Relaxed MnNiSb: space group F-43m, 3 atoms in the primitive cell, 16.41 Å³ per atom, 7.94 g/cm³", "Neighbours: Mn has 4 Ni at 2.52 Å and 6 Sb at 2.91 Å. Ni has 4 Mn at 2.52 Å and 4 Sb at 2.52 Å. Sb has 4 Ni at 2.52 Å and 6 Mn at 2.91 Å.", "Formation energy: −0.136 eV per atom, from α-Mn (space group I-43m, taken as ferrimagnetic, unlike the real metal), ferromagnetic fcc Ni (space group Fm-3m) and rhombohedral Sb (space group R-3m).", "Magnetism: ferromagnetic, with a net moment of 4.00 μB per formula unit (μ₀M = 0.947 T). The moments within atomic spheres, whose radii are about 0.4 of each atom's shortest bond and so grow with it, are Mn 3.53, Ni 0.32, Sb −0.03 μB.", "This is the lowest state found from six collinear starts. On the structure relaxed from parallel spins, rougher runs with fewer k-points give the states these energies in meV per Mn, by the share of Mn–Mn pairs that are opposed: parallel, 0; 1/4 at 4.11 Å and half at 5.82 Å, +91; 2/3 at 4.11 Å and none at 5.82 Å, +186; 2/3 at 4.11 Å and 1/3 at 5.82 Å, +214. With each relaxed and with the full k-points, the best other state of short period lies 190 meV per Mn higher. An order that turns over less often, as with two layers up and two down, or unevenly, as with one spin in four, lies closer to parallel spins, at +91 meV per Mn in the rougher runs, but isn't counted as the best other state. The list leaves out further states, from +227 up.", "Band gap (PBEsol): none, so it is a metal. The density of states at the Fermi level, averaged over about 0.1 eV, is 0.24 per eV per atom. Its spin polarisation is 100%, in favour of the majority spin. It is a half-metal: the minority spin has a gap of 0.56 eV, with the Fermi level 0.35 eV above the gap's lower edge."]}, "run_times": {"this_calculation": ["PBEsol single point, 9 runs (spin-polarised): from 3 s (3 atoms, 6×6×6 k-mesh) to 13 s (6 atoms, 864 k-points) on 4 vCPUs (AMD EPYC), summing to 58 s.", "PBEsol relaxation, 3 runs (spin-polarised): from 5 s (3 atoms, 9×9×9 k-mesh, 5 steps) to 11 s (6 atoms, 392 k-points, 5 steps) on 4 vCPUs (AMD EPYC), summing to 27 s.", "PBEsol single point (3 atoms, 9×9×9 k-mesh, spin-polarised, light settings): 2 s on 4 vCPUs (AMD EPYC).", "PBEsol single point with band energies, 2 runs (3 atoms, 16×16×16 k-mesh, spin-polarised): 7 s (bands at 22 k-points) and 8 s (bands at 145 k-points) on 4 vCPUs (AMD EPYC).", "Together these used 6.8 vCPU-minutes."]}}